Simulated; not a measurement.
{"title": "an adsorbed Ru atom taking F from the terrace, and leaving as RuF, on Ru(0001) with 1 F on the cell's terrace", "sort": "a metal adatom's uptake of a ligand, and its desorption", "process": "chemical etching, by neutral molecules or atoms in a vacuum, with no ions, light or solvent", "equation": "*Ru + *F → RuF(g)", "notation": "A star marks an atom or group that is bound to the metal, and (g) one molecule in the gas. The adatom is written with every ligand that touches it, whether or not that also touches the terrace.", "surface": "Ru(0001), with one Ru adatom as *Ru, and 1 further F on the terrace in each cell (1.0 per nm²). A learned potential relaxed 240 arrangements, and DFT 3 of the lowest that have just those ligands on the adatom, a further F near it and a whole terrace. The lowest that kept those ligands and the terrace in DFT is used, and another form may be lower.", "series": [{"series": "A metal's adatom takes a ligand from the terrace and desorbs (the element that it takes: F; the atoms of that element that it already has: 0; its other ligands, which are O atoms: 0; the atoms of that element on the cell's terrace: 1)", "what_changes": "the metal and its face", "here": "Ru on Ru(0001)"}, {"series": "A metal's adatom takes a ligand from the terrace and desorbs (the metal and its face: Ru on Ru(0001); the atoms of that element that it already has: 0; its other ligands, which are O atoms: 0; the atoms of that element on the cell's terrace: 1)", "what_changes": "the element that it takes", "here": "F"}, {"series": "A metal's adatom takes a ligand from the terrace and desorbs (the metal and its face: Ru on Ru(0001); the element that it takes: F; its other ligands, which are O atoms: 0; the atoms of that element on the cell's terrace: 1)", "what_changes": "the atoms of that element that it already has", "here": 0}, {"series": "A metal's adatom takes a ligand from the terrace and desorbs (the metal and its face: Ru on Ru(0001); the element that it takes: F; the atoms of that element that it already has: 0; the atoms of that element on the cell's terrace: 1)", "what_changes": "its other ligands, which are O atoms", "here": 0}], "method": {"slab": "The slab was cut from the bulk crystal, with 4 atomic layers. The lowest 2 are held at the bulk's places. For this record DFT relaxed all but the 32 held atoms of the slab's 66 (Ru₆₅F), in a periodic cell of 10.79 by 10.79 Å at 120° (1.01 nm²) that is 20 Å high.", "dft": "Plane-wave PAW DFT, with a cutoff of 570 eV (around which the plane waves fade out), a 3×3 mesh of k-points shifted from Γ by 0.5 and 0.5 of a step, Gaussian smearing of 0.2 eV and a dipole correction. Each gas is one molecule in a box, at the same cutoff. Structures were converged on r²SCAN+rVV10's own forces, to 0.03 eV/Å unless a doubt says otherwise, by our optimiser, in which a learned potential only chooses the next point. Each energy is then a single point with a search for lower electronic states, magnetic ones included. The values in rev-vdW-DF2 and RPBE are such single points on r²SCAN+rVV10's structures, and not those methods' own minima or saddles. RPBE has no dispersion term, so can put a state that dispersion binds, as it does a large adsorbed molecule, far too high.", "search": "Paths were searched with the potential PET-MAD (PET-MAD-S 1.6, learned from r²SCAN without spin), with D3(BJ) added. From 2 choices of reacting atoms it relaxed 95 poses with the bonds half made, tried to climb from 2 of them to saddles, and drove the bonds from 10 other starts, and found 10 paths, repeats included. The choices were of these sorts: with F pulled along the terrace; with F pulled off the terrace. 3 of the lowest paths were then tried in DFT. The record gives the lowest, preferring those without side reactions. Each saddle has a negative curvature in DFT, and was followed down on both sides. A lower path, or another reaction altogether, may exist. Beside those counts, a second search from 22 new starts, with another learned potential, offered DFT one further path. Lastly, a learned potential tried 126 hops, turns and uptakes, in search of a lower route, with any minima that the terrace's symmetry or an exchange of like atoms relates taken as one. That gave none.", "zero_point_terms": "They are harmonic, from the vibrations of 8 atoms at and around the reacting bonds, with all the others held.", "warnings": "The optimiser's points go through the program's interface for dynamics, which can warn of a trajectory's energy whenever the search jumps to an unrelated structure. A real change of electronic state at a given structure shows against its single point, and is then listed as a doubt."}, "known_errors": ["This sort of step hasn't been checked against measurements. In a related check of 14 measured bonds of H, O, Cl and I atoms to metals, r²SCAN+rVV10 overbound by a mean 12% (28% in the four with a halogen), where RPBE erred by 5%.", "In 25 such steps whose site and path were searched again, from other seeds and harder, the barrier moved by a mean 0.09 eV (16%). It fell by 0.1 to 0.2 eV in four, and rose by 0.1 to 0.5 eV in six. ", "Energies are electronic ones, extrapolated to no smearing, with no zero-point, thermal or entropy terms and no spin–orbit coupling. They hold for this slab and coverage, and the slab's size wasn't varied for this case.", "The adatom stands for one that a step edge, an ion or earlier etching has supplied, and the cost of making it isn't included. Real metals often etch through a thicker reacted layer, or as dimers and trimers, which weren't calculated."], "doubts": ["The leaving molecule has an open shell, for which semilocal DFT without spin–orbit coupling is less sure. That bears only on the energies to the gas.", "Some of these results are doubtful; see the notes after them."], "reacting_bonds": {"mechanism_searched": "The adatom binds one more F, which may also stay bound to the terrace. The path ends at the adsorbed RuF, if that has a minimum, and the desorption is then given only as an energy.", "bonds_to_form": ["Ru65–F66"], "bonds_free_to_break_or_stay": ["Ru54–F66", "Ru50–F66", "Ru49–F66"]}, "outcome": "One saddle was found on the path. The step's largest rise is from the surface before the step to the products apart. The barrier's saddle is that of the approach across the terrace, with the new bond's atoms still 3.5 Å apart. At the path's end the new ligand is on 1 terrace atom.", "values": [{"quantity": "barrier", "definition": "The energy of the saddle less that of the surface before the step.", "eV": {"r²SCAN+rVV10": 0.2, "rev-vdW-DF2": 0.16, "RPBE": 0.08}, "agreement": "The slab's 2 methods with dispersion span 0.04 eV, or 20% of r²SCAN+rVV10's value.", "zero_point_term_to_add_eV": {"r²SCAN+rVV10": 0.0}}, {"quantity": "reverse barrier", "definition": "The energy of the saddle less that of the path's end.", "eV": {"r²SCAN+rVV10": 0.08, "rev-vdW-DF2": 0.0, "RPBE": -0.02}, "agreement": "The slab's 2 methods with dispersion span 0.08 eV.", "zero_point_term_to_add_eV": {"r²SCAN+rVV10": 0.0}}, {"quantity": "largest rise", "definition": "Each method's own largest rise from one state to a later one, between the reactants and the products, among the states that it calculated. In r²SCAN+rVV10 it's from the surface before the step to the products apart.", "eV": {"r²SCAN+rVV10": 5.11, "rev-vdW-DF2": 5.33, "RPBE": 4.06}, "agreement": "The slab's 2 methods with dispersion span 0.22 eV, or 4% of r²SCAN+rVV10's value.", "zero_point_term_to_add_eV": {"r²SCAN+rVV10": -0.04}}, {"quantity": "reaction energy", "definition": "The energy of the products apart less that of the surface before the step. It's negative where the step releases energy. The surface after was relaxed from this path's end, and may not be in its lowest form.", "eV": {"r²SCAN+rVV10": 5.11, "rev-vdW-DF2": 5.33, "RPBE": 4.06}, "agreement": "The slab's 2 methods with dispersion agree on the sign, and span 0.22 eV, or 4% of r²SCAN+rVV10's value. RPBE, without dispersion, has the same sign as r²SCAN+rVV10.", "zero_point_term_to_add_eV": {"r²SCAN+rVV10": -0.04}}, {"quantity": "reaction energy before anything leaves", "definition": "The energy of the path's end less that of the surface before the step. The path's end may not be the adsorbed product's lowest form.", "eV": {"r²SCAN+rVV10": 0.12, "rev-vdW-DF2": 0.16, "RPBE": 0.11}, "agreement": "The slab's 2 methods with dispersion agree on the sign, and span 0.04 eV, or 33% of r²SCAN+rVV10's value. RPBE, without dispersion, has the same sign as r²SCAN+rVV10.", "zero_point_term_to_add_eV": {"r²SCAN+rVV10": -0.01}}, {"quantity": "desorption energy of what leaves", "definition": "The energy of the products apart less that of the path's end. It includes the surface's relaxation afterwards, and no barrier to it was searched for. The path's end may not be the adsorbed product's lowest form.", "eV": {"r²SCAN+rVV10": 4.99, "rev-vdW-DF2": 5.18, "RPBE": 3.95}, "agreement": "The slab's 2 methods with dispersion agree on the sign, and span 0.19 eV, or 4% of r²SCAN+rVV10's value. RPBE, without dispersion, has the same sign as r²SCAN+rVV10.", "zero_point_term_to_add_eV": {"r²SCAN+rVV10": -0.03}}, {"quantity": "reaction energy to the lowest adsorbed product found", "definition": "The energy of the lowest adsorbed product of a separate search, to which no path was calculated, less that of the surface before the step. In it the adatom is on 3 terrace atoms, and has F at 1.86 Å (clear of the terrace).", "eV": {"r²SCAN+rVV10": -0.71, "rev-vdW-DF2": -0.76, "RPBE": -0.98}, "agreement": "The slab's 2 methods with dispersion agree on the sign, and span 0.05 eV, or 7% of r²SCAN+rVV10's value. RPBE, without dispersion, has the same sign as r²SCAN+rVV10."}, {"quantity": "desorption energy from the lowest adsorbed product found", "definition": "The energy of the products apart less that of this adsorbed product. No barrier to it was searched for.", "eV": {"r²SCAN+rVV10": 5.82, "rev-vdW-DF2": 6.1, "RPBE": 5.04}, "agreement": "The slab's 2 methods with dispersion agree on the sign, and span 0.28 eV, or 5% of r²SCAN+rVV10's value. RPBE, without dispersion, has the same sign as r²SCAN+rVV10."}], "rate_constants": {"about": "log₁₀ of rates in s⁻¹ over one saddle at one site, by harmonic transition-state theory. Each takes its method's energies, and r²SCAN+rVV10's quantum vibrations of the atoms that the zero-point terms cover, with those under 50 cm⁻¹ raised to that. The spread is that of the methods with dispersion. It isn't the whole error, since tunnelling, other paths, anharmonic motion and the other atoms' entropy are left out. None is given where a barrier is too low for the theory, or from a molecule that the method binds by under 3kT. They haven't been checked against measurements, and aren't rates of growth or etching.", "tables": [{"of": "From the surface before the step over the saddle. The products lie above this saddle, so the whole step can be far slower.", "rates": [{"celsius": 25, "log10_per_second": {"r²SCAN+rVV10": 9.4, "rev-vdW-DF2": 10.1, "RPBE": 11.3}, "spread_in_decades": 0.7}, {"celsius": 250, "log10_per_second": {"r²SCAN+rVV10": 10.9, "rev-vdW-DF2": 11.2, "RPBE": 12.0}, "spread_in_decades": 0.3}, {"celsius": 600, "log10_per_second": {"r²SCAN+rVV10": 11.6, "rev-vdW-DF2": 11.9, "RPBE": 12.3}, "spread_in_decades": 0.3}]}, {"of": "Backwards from the path's end over the saddle.", "rates": [{"celsius": 25, "log10_per_second": {"r²SCAN+rVV10": 11.1, "rev-vdW-DF2": null, "RPBE": null}}, {"celsius": 250, "log10_per_second": {"r²SCAN+rVV10": 11.7, "rev-vdW-DF2": null, "RPBE": null}}, {"celsius": 600, "log10_per_second": {"r²SCAN+rVV10": 12.0, "rev-vdW-DF2": null, "RPBE": null}}]}]}, "notes": ["In rev-vdW-DF2 the atoms' moments differ much from r²SCAN+rVV10's in the surface before the step and the path's end.", "In RPBE the atoms' moments differ much from r²SCAN+rVV10's in the surface before the step and the path's end."], "states": {"about": "All of these are r²SCAN+rVV10's, unless a key names another method. An atom's number is its place in the cell, and a bonded neighbour is any atom within about 1.3 times the sum of the covalent radii, which at a saddle can be a mere contact. Energies count from the surface before the step, with any arriving gas far away. An imaginary wavenumber is from DFT's curvature along a direction that the optimiser's model gave, so its size is a lower limit. Atoms' moments are Hirshfeld's. Where a molecule has no bound empty level, its LUMO is a state of its box. A d band's centre is taken from 10 eV below the Fermi level to 5 eV above. The dipole is the whole cell's, and is positive where its positive end is on top.", "in_order": [{"state": "the surface before the step", "is": "a minimum", "energy_eV": 0.0, "lengths_Å": {"Ru65–F66": 4.15, "Ru54–F66": 2.26, "Ru50–F66": 2.27, "Ru49–F66": 2.24}, "bonded_neighbours_Å": {"Ru49": "F66 2.24, 9 Ru at 2.57 to 2.74", "Ru50": "F66 2.27, 9 Ru at 2.58 to 2.74", "Ru54": "F66 2.26, 9 Ru at 2.57 to 2.75", "Ru65": "Ru55 2.35, Ru60 2.37, Ru59 2.37", "F66": "Ru49 2.24, Ru54 2.26, Ru50 2.27"}, "bader_charges_e": {"Ru49": 0.14, "Ru50": 0.12, "Ru54": 0.14, "Ru65": -0.04, "F66": -0.68}, "moments_muB": {"cell": 0.82, "Ru49": 0.01, "Ru50": -0.02, "Ru54": 0.04, "Ru65": 0.65, "F66": 0.0}, "work_function_eV": 4.81, "d_band_centres_from_the_fermi_level_eV": {"Ru49": -1.72, "Ru50": -1.73, "Ru54": -1.69, "Ru65": -1.57}, "dipole_e_Å": 0.2}, {"state": "the path's start", "is": "a minimum", "energy_eV": 0.0, "lengths_Å": {"Ru65–F66": 4.15, "Ru54–F66": 2.26, "Ru50–F66": 2.27, "Ru49–F66": 2.23}}, {"state": "the saddle", "is": "a saddle", "energy_eV": 0.2, "lengths_Å": {"Ru65–F66": 3.54, "Ru54–F66": 1.97, "Ru50–F66": 3.07, "Ru49–F66": 2.91}, "angles_deg": {"Ru54–F66–Ru65": 75, "Ru50–F66–Ru65": 84, "Ru49–F66–Ru65": 131}, "imaginary_wavenumber_per_cm": 68, "bonded_neighbours_Å": {"Ru49": "9 Ru at 2.54 to 2.75", "Ru50": "9 Ru at 2.54 to 2.75", "Ru54": "F66 1.97, 9 Ru at 2.57 to 2.76", "Ru65": "Ru55 2.36, Ru59 2.37, Ru60 2.37", "F66": "Ru54 1.97"}, "bader_charges_e": {"Ru49": 0.02, "Ru50": 0.0, "Ru54": 0.3, "Ru65": 0.0, "F66": -0.66}, "moments_muB": {"cell": 0.81, "Ru49": 0.01, "Ru50": -0.01, "Ru54": 0.04, "Ru65": 0.6, "F66": 0.0}, "work_function_eV": 4.95, "dipole_e_Å": 0.12}, {"state": "the path's end", "is": "a minimum", "energy_eV": 0.12, "lengths_Å": {"Ru65–F66": 2.2, "Ru54–F66": 2.14, "Ru50–F66": 3.51, "Ru49–F66": 3.9}, "bonded_neighbours_Å": {"Ru49": "9 Ru at 2.56 to 2.72", "Ru50": "9 Ru at 2.56 to 2.72", "Ru54": "F66 2.14, 9 Ru at 2.62 to 2.72", "Ru65": "F66 2.20, Ru59 2.35, Ru55 2.36, Ru60 2.55", "F66": "Ru54 2.14, Ru65 2.20"}, "bader_charges_e": {"Ru49": -0.04, "Ru50": -0.03, "Ru54": 0.21, "Ru65": 0.28, "F66": -0.69}, "moments_muB": {"cell": 1.6, "Ru49": -0.01, "Ru50": -0.04, "Ru54": 0.07, "Ru65": 1.44, "F66": 0.03}, "work_function_eV": 5.0, "dipole_e_Å": 0.1}, {"state": "the surface after the step", "is": "a minimum", "bonded_neighbours_Å": {"Ru49": "9 Ru at 2.57 to 2.70", "Ru50": "9 Ru at 2.57 to 2.70", "Ru54": "9 Ru at 2.57 to 2.70"}, "bader_charges_e": {"Ru49": -0.06, "Ru50": -0.06, "Ru54": -0.06}, "work_function_eV": 5.15, "dipole_e_Å": 0.02}, {"state": "the leaving gas", "is": "a molecule of RuF", "lengths_Å": {"Ru65–F66": 1.89}, "bonded_neighbours_Å": {"Ru65": "F66 1.89", "F66": "Ru65 1.89"}, "bader_charges_e": {"Ru65": 0.64, "F66": -0.64}, "moments_muB": {"molecule": 3.0, "Ru65": 2.9}, "homo_lumo_gap_eV": {"r²SCAN+rVV10": 1.23}}]}, "structures": {"about": "Positions in Å of the reacting groups and the atoms that hold them, with the vacuum along +z. The minima and saddles are r²SCAN+rVV10's. The slab is periodic in its plane, so two bonded atoms may be printed a cell apart.", "the path's start": "Ru49 1.34 0.80 12.31; Ru50 0.02 3.12 12.31; Ru54 2.69 3.08 12.31; Ru55 1.23 5.41 12.36; Ru59 4.17 5.39 12.37; Ru60 2.69 7.93 12.37; Ru65 2.68 6.24 14.02; F66 1.35 2.31 13.95", "the saddle": "Ru49 1.34 0.76 12.30; Ru50 -0.03 3.14 12.30; Ru54 2.68 3.07 12.33; Ru55 1.22 5.40 12.36; Ru59 4.17 5.39 12.37; Ru60 2.69 7.94 12.37; Ru65 2.69 6.23 14.01; F66 2.32 2.71 14.23", "the path's end": "Ru49 1.34 0.78 12.31; Ru50 -0.03 3.11 12.30; Ru54 2.69 3.13 12.38; Ru55 1.19 5.40 12.32; Ru59 4.20 5.40 12.32; Ru60 2.69 7.87 12.40; Ru65 2.70 5.92 14.05; F66 2.69 3.76 14.43"}, "notes_on_the_results": {"doubts": ["The program warned of the electronic state or energy of the lowest adsorbed product (density in vacuum)."]}, "run_times": ["search for an adatom's site with the learned potential PET-MAD and D3(BJ), 2 runs (66 atoms): 319 to 343 s each on 16 vCPUs (AMD EPYC, Intel Xeon).", "r²SCAN+rVV10 relaxation, with the learned potential PET-MAD choosing the steps, 7 runs (64 to 66 atoms): 130 to 1,060 s each on 16 vCPUs (AMD EPYC, Intel Xeon).", "r²SCAN+rVV10 single point, with a search for lower electronic states, 10 runs (64 to 66 atoms): 381 to 1,562 s each on 16 vCPUs (AMD EPYC, Intel Xeon).", "r²SCAN+rVV10 relaxations of a molecule in the DFT code, from several shapes and spins (2 atoms): 931 s on 8 vCPUs (AMD EPYC).", "search for the step's paths with the learned potential PET-MAD and D3(BJ) (66 atoms): 819 s on 16 vCPUs (AMD EPYC).", "starts for a second search with the learned potential PET-MAD and D3(BJ) (66 atoms): 308 s on 8 vCPUs (AMD EPYC).", "searches for saddles and their ends with a learned potential, and not DFT, 6 runs (66 atoms): 6 to 28 s each on one shared H100.", "single points on a second search's paths with the learned potential PET-MAD and D3(BJ) (66 atoms): 30 s on 4 vCPUs (AMD EPYC).", "r²SCAN+rVV10 search for saddles and their ends in the DFT code, with the learned potential PET-MAD choosing the steps (66 atoms): 6,180 s on 16 vCPUs (AMD EPYC).", "r²SCAN+rVV10 relaxation of a molecule in the DFT code, with the learned potential PET-MAD choosing the steps, 2 runs (2 atoms): 130 to 155 s each on 8 vCPUs (AMD EPYC, Intel Xeon).", "r²SCAN+rVV10 single point of a molecule in the DFT code, with a search for lower electronic states, 2 runs (2 atoms): 146 to 232 s each on 8 vCPUs (AMD EPYC, Intel Xeon).", "rev-vdW-DF2 single point of a molecule in the DFT code, with a search for lower electronic states (2 atoms): 62 s on 8 vCPUs (AMD EPYC).", "RPBE single point of a molecule in the DFT code, with a search for lower electronic states (2 atoms): 54 s on 8 vCPUs (AMD EPYC).", "rev-vdW-DF2 single point, with a search for lower electronic states, 2 runs (66 atoms): 178 to 242 s each on 16 vCPUs (AMD EPYC).", "RPBE single point, with a search for lower electronic states, 2 runs (66 atoms): 217 to 237 s each on 16 vCPUs (AMD EPYC).", "rev-vdW-DF2 single points on 3 structures in the DFT code, with a search for lower electronic states (66 atoms): 633 s on 16 vCPUs (AMD EPYC).", "RPBE single points on 3 structures in the DFT code, with a search for lower electronic states (66 atoms): 595 s on 16 vCPUs (AMD EPYC).", "r²SCAN+rVV10 force constants by finite differences in the DFT code, 4 runs (64 to 66 atoms): 1,655 to 3,341 s each on 16 vCPUs (AMD EPYC, Intel Xeon).", "r²SCAN+rVV10 force constants by finite differences in the DFT code (2 atoms): 278 s on 8 vCPUs (AMD EPYC).", "relaxations with a learned potential, and not DFT (66 atoms): 1 s on one shared H100."]}